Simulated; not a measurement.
{"formula": "InVBr2F", "space_group": "P4/mmm", "property": "magnetic ordering temperature, exchange couplings and magnons", "method": {"name": "r²SCAN+U (U = 1 eV on V) fit to collinear orders' energies, with a classical Monte Carlo", "program": "The DFT code and UppASD 6.0.2", "known_error": "On oxides and fluorides with a U it was mostly too low, and came within a quarter of the measured ordering temperature for 7 of 9 in our first test but only 1 of 11 in a second, where it gave 0.1 to 2 times the measured one, and it was far too high for a ferromagnetic iodide."}, "notes": ["The couplings are from the energies of collinear orders, with the relaxed crystal held. 16 runs were made, in cells of up to 20 atoms. The k-meshes have 18 to 54 points.", "The magnons are from linear spin-wave theory without anisotropy.", "The Curie–Weiss temperature is much rougher than an ordering temperature, and can have the wrong sign where couplings compete.", "A coupling's neighbours are the number of such pairs that an atom of its first site has, on average.", "With the same couplings, quantum spins S would have mean-field and Curie–Weiss temperatures (S + 1)/S times as large as these classical ones.", "With a U the couplings and magnons may still be too strong. Classical spins order too low, which can hide that in the temperature.", "The remaining notes are on the crystal's structure and ground state.", "In our tests on five chlorides and bromides, the gap in r²SCAN with a U was up to 1.5 eV too narrow. We have tested no fluoride, whose gap may be several eV too narrow.", "r²SCAN+U can choose the wrong magnetic order, or give one to a crystal that really has none."], "values": {"neel_temperature_K": 83, "mean_field_temperature_K": 119, "curie_weiss_temperature_K": -121, "model_keeps_the_order": true, "magnon_bandwidth_meV": 21, "fastest_magnon_speed_km_per_s": 8.9, "mean_spins_with_what_they_induce_μB": {"V": 3.0}, "chief_couplings": [{"pair": "V–V", "distance_Å": 4.06, "neighbours": 2, "spins": "opposed", "J_meV": -7.62}, {"pair": "V–V", "distance_Å": 5.41, "neighbours": 4, "spins": "opposed", "J_meV": -3.94}, {"pair": "V–V", "distance_Å": 6.77, "neighbours": 8, "spins": "parallel", "J_meV": 0.0}, {"pair": "V–V", "distance_Å": 7.65, "neighbours": 4, "spins": "parallel", "J_meV": -0.08}, {"pair": "V–V", "distance_Å": 8.13, "neighbours": 2, "spins": "parallel", "J_meV": -0.02}]}, "structure": {"cell": {"a": 5.41, "c": 4.063}, "sites": [["In", "1a", 0, 0, 0], ["V", "1d", 0.5, 0.5, 0.5], ["Br", "2e", 0, 0.5, 0.5], ["F", "1c", 0.5, 0.5, 0]], "relaxed_in": "r²SCAN+U (U = 1 eV on V)", "starting_structure": "a calculated one from the Alexandria database"}, "ground_state": {"method": "r²SCAN+U", "program": "dft", "energy_above_hull_meV_per_atom": 96, "magnetic_order": "antiferromagnetic"}, "notes_on_the_results": {"notes": ["They are fitted to E = −Σ J e·e over pairs of unit vectors, so a positive J favours parallel spins. There are 5 couplings, out to 8.1 Å, which take in those of longer bonds. The fit misses the energies by 0.01 meV per spin, where those energies span 31 meV per spin.", "All of one atom's couplings add up to: V +30.7 meV. In such a sum each counts as positive where it favours this order. In the model, parallel spins lie 31 meV per spin above this order, with the structure held.", "In the model this order is stable against every small turn, so no spiral, canting or other order lies lower."]}, "run_times": {"this_property": ["r²SCAN+U single point, 16 runs (spin-polarised): from 9 s (10 atoms, 45 k-points) to 35 s (20 atoms, 3×3×3 k-mesh) on 4 vCPUs (Intel Xeon), summing to 4.7 min.", "UppASD, classical Heisenberg Monte Carlo temperature scan with the model's ground state and spin waves (2 spins and 20 couplings per cell, supercells of some thousands of spins): 19 s on 16 vCPUs (AMD EPYC).", "Together these used 24 vCPU-minutes."]}}